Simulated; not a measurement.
{"formula": "LaPd2SnBi", "space_group": "P4/nmm", "property": "Mössbauer parameters", "of": {"nucleus": "119Sn"}, "method": {"name": "r²SCAN", "program": "dft", "known_error": "In our tests its isomer shifts missed 27 measured ones by 0.12 mm/s on average, and its splittings were typically a quarter off, and too large for tin(II)."}, "notes": ["The parameters are for atoms at rest. Velocities are for the γ ray of 23.87 keV. The splitting has the sign of eQVzz, for the excited level's tabulated quadrupole moment Q of −132 mb (Stone, IAEA, INDC(NDS)-0833, 2021).", "The isomer shift is against CaSnO₃ or SnO₂, from the density at the nucleus by a straight line that is fitted to the measured shifts of 27 sites. How well it ranks similar crystals hasn't been tested.", "Spin–orbit coupling is left out, which can move the gradients at and beside Sn and Bi. In our tests it moved some heavy elements' by next to nothing, and Bi's in Bi₂Se₃ by over half."], "structure": {"origin_choice": 2, "cell": {"a": 4.659, "c": 10.877}, "sites": [["La", "2c", 0.25, 0.25, 0.2448], ["Pd", "2a", 0.75, 0.25, 0], ["Pd", "2c", 0.25, 0.25, 0.6195], ["Sn", "2b", 0.75, 0.25, 0.5], ["Bi", "2c", 0.25, 0.25, 0.8659]], "relaxed_in": "r²SCAN", "starting_structure": "a calculated one from the Open Quantum Materials Database"}, "values": {"sites": {"Sn": {"isomer_shift_mm_per_s": 1.76, "quadrupole_splitting_mm_per_s": 1.04, "Vzz_1e21_V_per_m2": -12.5, "asymmetry": 0, "Vzz_axis": "along c"}}}, "ground_state": {"method": "r²SCAN", "program": "dft", "energy_above_hull_meV_per_atom": 61, "magnetic_order": "none"}, "notes_on_the_results": {"notes": ["By Löwdin's projections, Sn's valence shell holds 1.39 s and 2.81 p electrons, of which the p orbital along the axis of Vzz holds 1.08 electrons, and the two across it 0.86 each on average. These counts move charge from anions to cations, so they compare only between sites with like neighbours, and to about 0.03 electron. In our tests such counts followed large changes of a gradient, but not always those of about 10%. In a few test crystals an s electron was worth about +3.6 mm/s of shift, and a p electron −0.4."]}, "run_times": {"this_property": ["r²SCAN single point with electric field gradients (10 atoms, 1,620 k-points): 11 s on 16 vCPUs (AMD EPYC).", "r²SCAN single point with electric field gradients (10 atoms, 784 k-points): 39 s on 4 vCPUs (Intel Xeon).", "r²SCAN single point (10 atoms, 384 k-points): 24 s on 4 vCPUs (AMD EPYC).", "Together these used 7.1 vCPU-minutes."]}}